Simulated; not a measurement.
{"formula": "K3Nb3O6(BO3)2", "space_group": "P31m", "property": "band gap under pressure", "method": {"name": "r²SCAN, from cells of slightly less and more volume with the shape and atoms relaxed, at 0 K", "program": "dft", "known_error": "In our tests of r²SCAN on nine mostly stiff crystals without moments, the gap's dE/d ln V was on average 1.0 eV from the measured one and its dE/dP 7 meV per GPa, though a soft crystal's error per GPa can be many times that."}, "notes": ["The remaining notes are on the crystal's structure and ground state.", "The gap in r²SCAN is typically 20 to 30% too narrow, by our tests."], "structure": {"cell": {"a": 8.802, "c": 3.954}, "sites": [["K", "3c", 0.4039, 0, 0], ["Nb", "3c", 0.7538, 0, 0.4809], ["B", "2b", "1/3", "2/3", 0.5172], ["O", "3c", 0.1796, 0, 0.5126], ["O", "3c", 0.7379, 0, 0.0157], ["O", "6d", 0.1879, 0.6847, 0.5177]], "relaxed_in": "r²SCAN", "starting_structure": "a calculated one from the Materials Project"}, "values": {"gap_slope_with_pressure_meV_per_GPa": -43.7, "gap_slope_with_log_volume_eV": 5.06, "least_direct_gap_slope_with_log_volume_eV": 5.44, "hydrostatic_bulk_modulus_GPa": 116}, "ground_state": {"method": "r²SCAN", "program": "dft", "energy_above_hull_meV_per_atom": 0, "band_gap_eV": 2.93, "magnetic_order": "none"}, "notes_on_the_results": {"notes": ["With 2% less and more volume (steps of 0.02 in ln V), and the shape and atoms relaxed, the pressure changes by +2.52 and −2.11 GPa, which is a bulk modulus of 116 GPa. Each 1% of volume changes a by 0.18% and c by 0.64%.", "The r²SCAN gap changes by −109 meV when squeezed and by +94 meV when stretched, so dE/d ln V is 5.06 eV and dE/dP is −43.7 meV per GPa.", "The least direct gap changes by −118 meV when squeezed and by +99 meV when stretched, so its dE/d ln V is 5.44 eV and its dE/dP is −47.0 meV per GPa."]}, "run_times": {"this_property": ["r²SCAN relaxation in a fixed cell, 7 runs (20 atoms, 192 k-points): from 16 s (3 steps) to 37 s (5 steps) on 16 vCPUs (AMD EPYC), summing to 3.3 min.", "r²SCAN single point with band energies, 3 runs (20 atoms, 54 k-points, bands at 34 k-points): 27 to 47 s each on 4 vCPUs (AMD EPYC), summing to 1.8 min.", "Together these used 60 vCPU-minutes."]}}